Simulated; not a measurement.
{"formula": "SrCaPdO3", "space_group": "Imm2", "property": "Bader charges", "method": {"name": "r²SCAN, with Bader's analysis of the density", "program": "our DFT code", "known_error": "In our tests on over 100 crystals, our DFT code's and VASP's mean charges of an element differed by 0.01 e in the median, and by about 0.3 e at most, in perchlorates, where our DFT code's match a calculation with all the electrons."}, "notes": ["Sites are numbered by element in the order of the structure's list, and are given only where an element's atoms differ by 0.05 e or more.", "A Bader charge is not an oxidation state: in a salt it's usually smaller, and in an alloy it also counts how the atoms share the space.", "Our own script averages the atoms' charges, and gives any maximum of the density on a bond between two like atoms of a non-metal or metalloid to those atoms."], "caution": "The crystal's structure or ground state is in some doubt; see the notes after the results.", "values": {"mean_charges_e": {"Sr": 1.55, "Ca": 1.57, "Pd": 0.72, "O": -1.28}, "charges_of_unlike_sites_e": {"O1": -1.34, "O2": -1.3, "O3": -1.21}, "mean_basin_volumes_Å3": {"Sr": 15.7, "Ca": 12.1, "Pd": 15.9, "O": 13.6}}, "structure": {"cell": {"a": 3.411, "b": 3.954, "c": 12.533}, "sites": [["Sr", "2a", 0, 0, 0], ["Ca", "2a", 0, 0, 0.2967], ["Pd", "2a", 0, 0, 0.6473], ["O", "2a", 0, 0, 0.4823], ["O", "2a", 0, 0, 0.8085], ["O", "2b", 0, 0.5, 0.6619]], "relaxed_in": "r²SCAN", "starting_structure": "a calculated one, made by putting other elements into a structure from the Materials Project or the Crystallography Open Database and relaxing it with the learned potential PET-OMat"}, "ground_state": {"method": "r²SCAN", "program": "our DFT code", "energy_above_hull_meV_per_atom": 38, "magnetic_order": "none"}, "notes_on_the_results": {"notes": ["The remaining notes are on the crystal's structure and ground state.", "In our tests on compounds of Rh, Ir, Pd, Pt or Au with oxygen or a halogen, so narrow a gap in r²SCAN was typically 45 to 65% narrower than HSE06's, which may itself be too wide."]}, "run_times": {"this_property": ["Our DFT code, r²SCAN single point with Bader charges (6 atoms, 480 k-points): 8 s on 4 vCPUs (AMD EPYC)."]}}